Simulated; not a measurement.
{"formula": "NiCuSn4", "space_group": "P4/mmm", "property": "Mössbauer parameters", "of": {"nucleus": "119Sn"}, "method": {"name": "r²SCAN", "program": "dft", "known_error": "In our tests its isomer shifts missed 27 measured ones by 0.12 mm/s on average, and its splittings were typically a quarter off, and too large for tin(II)."}, "notes": ["The parameters are for atoms at rest. Velocities are for the γ ray of 23.87 keV. The splitting has the sign of eQVzz, for the excited level's tabulated quadrupole moment Q of −132 mb (Stone, IAEA, INDC(NDS)-0833, 2021).", "The isomer shift is against CaSnO₃ or SnO₂, from the density at the nucleus by a straight line that is fitted to the measured shifts of 27 sites. How well it ranks similar crystals hasn't been tested.", "Spin–orbit coupling is left out, which can move the gradients at and beside Sn. In our tests it moved some heavy elements' by next to nothing, and Bi's in Bi₂Se₃ by over half.", "Where the asymmetry is near 1, the signs and Vzz's axis say little.", "The remaining notes are on the crystal's structure and ground state.", "r²SCAN puts grey tin, the reference for Sn, about 0.1 eV per atom too far below white tin, the metal (against the real difference in Mehl et al., arXiv:2010.07168). So a metal's formation energy can be about 0.1 eV too high for each Sn atom, as our fit to measured intermetallics also finds, with a wide scatter. That changes its energy above the hull only where elemental Sn is a competing phase."], "structure": {"cell": {"a": 4.468, "c": 6.337}, "sites": [["Ni", "1a", 0, 0, 0], ["Cu", "1d", 0.5, 0.5, 0.5], ["Sn", "4i", 0, 0.5, 0.2443]], "relaxed_in": "r²SCAN", "starting_structure": "a calculated one from the Alexandria database"}, "values": {"sites": {"Sn": {"isomer_shift_mm_per_s": 2.21, "quadrupole_splitting_mm_per_s": 0.35, "Vzz_1e21_V_per_m2": 3.64, "asymmetry": 0.98}}}, "ground_state": {"method": "r²SCAN", "program": "dft", "energy_above_hull_meV_per_atom": 69, "magnetic_order": "none"}, "notes_on_the_results": {"notes": ["At Sn the asymmetry is so near 1 that the quadrupole splitting and Vzz have no sign.", "By Löwdin's projections, Sn's valence shell holds 1.53 s and 2.65 p electrons, of which the p orbital along the axis of Vzz holds 0.87 electrons, and the two across it 0.89 each on average. These counts move charge from anions to cations, so they compare only between sites with like neighbours, and to about 0.03 electron. In our tests an imbalance of under 0.2 electron followed the gradient poorly. In a few test crystals an s electron was worth about +3.6 mm/s of shift, and a p electron −0.4."]}, "run_times": {"this_property": ["r²SCAN single point with electric field gradients (6 atoms, 2,916 k-points): 13 s on 16 vCPUs (AMD EPYC).", "r²SCAN single point with electric field gradients (6 atoms, 1,372 k-points): 24 s on 4 vCPUs (AMD EPYC).", "r²SCAN single point (6 atoms, 720 k-points): 18 s on 4 vCPUs (AMD EPYC).", "Together these used 6.3 vCPU-minutes."]}}